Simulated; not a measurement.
{"formula": "GeBr2F10", "space_group": "P2_1/c", "property": "lattice thermal conductivity", "of": {"temperature_K": 300}, "method": {"name": "the phonons' Boltzmann equation with three-phonon, four-phonon and isotope scattering, and wave-like tunnelling between branches, on forces from r²SCAN+rVV10", "program": "The DFT code, phono3py 4.13 and FourPhonon 1.3, with our own scripts for the force constants", "known_error": "In our tests near 300 K, some in PBEsol, crystals that were too anharmonic for this method or had imaginary modes came out at 0.3 to 4 times the measured value."}, "notes": ["The crystal is taken as perfectly ordered, and any mixing of its elements on one kind of site, as in a solid solution, would usually lower the conductivity, and greatly if their masses differ widely.", "An element's sites are numbered in the order in which the structure lists them.", "Wavevectors q are in the reciprocal axes of the conventional cell.", "The remaining notes are on the crystal's structure and ground state.", "The gap of a halide in r²SCAN+rVV10 is typically 25 to 35% too narrow, by our tests."], "caution": "Some of these results are doubtful; see the notes after them.", "structure": {"cell": {"a": 5.045, "b": 12.551, "c": 6.46, "beta": 115.41}, "sites": [["Ge", "2a", 0, 0, 0], ["Br", "4e", 0.317, 0.1374, 0.6628], ["F", "4e", 0.0104, 0.1823, 0.4226], ["F", "4e", -0.0093, 0.0403, 0.7229], ["F", "4e", 0.2873, 0.5979, 0.5358], ["F", "4e", 0.2692, 0.0951, 0.1425], ["F", "4e", 0.4469, 0.7141, 0.9101]], "relaxed_in": "r²SCAN+rVV10", "starting_structure": "a calculated one from the Materials Project"}, "values": {"conductivity_W_per_m_K": null}, "ground_state": {"method": "r²SCAN+rVV10", "program": "dft", "energy_above_hull_meV_per_atom": 0, "magnetic_order": "none"}, "notes_on_the_results": {"notes": ["The conductivity isn't settled, since at 300 K the calculated widths of its phonons are on average 9.4% of their frequencies, and we trust this perturbation theory only up to 8%. Without four-phonon scattering, whose calculated rates are unsure once they are so high, the mean width would be 5.0%. The fitted force constants give no imaginary phonon.", "Much of the heat would pass by tunnelling between modes, which this method overestimates in a crystal of weakly bound layers, chains or molecules. The solution itself came to 0.64 W/(m K), as a mean over directions. That and the figures below may be far off, and count as no values. In our tests, crystals that were too anharmonic mostly came out at 0.4 to 0.9 times their measured conductivities, but CuI at 4 times. The force constants were fitted to the forces in 70 randomly displaced supercells, with Born charges found by perturbation theory with r²SCAN.", "By direction, the solution came to 0.95 W/(m K) along a, 0.40 along b and 0.61 along c, and its principal values are 0.40, 0.57 and 0.96. The lowest lies along b. The lowest isn't settled, since much of it is tunnelling between modes, which this method overestimates across weakly bound layers or chains. The middle principal value, 0.57, may be too high, since 55% of it is tunnelling between modes, which this method overestimates across weakly bound chains or molecules.", "The heat capacity is 2.39 MJ/(m³ K). In displacements as large as classical thermal motion's, the cubic forces are 17% of the harmonic ones. The strongest bonds set that figure, which says little of a loosely held atom. Over all the modes, most of which carry little heat, the phonons' widths are on average 9.4% of their frequencies, and would be 5.0% without four-phonon scattering. Four-phonon collisions make 36% of the scattering of those that carry the heat.", "Half of the heat is carried by phonons below 46 cm⁻¹, and nine tenths below 439, in a spectrum that reaches 728 and whose widest gap runs from 585 to 624. Half is carried by free paths of over 1.4 nm, in modes that hold 3.0% of the heat capacity. Half is carried by phonons that are faster than 1.4 km/s, and half by those that live longer than 1.1 ps. These medians follow whichever modes still carry the heat, so more scattering can raise them.", "By frequency, in steps of 100 cm⁻¹ from zero, the shares of the heat are 70, 10, 4, 4, 2 and 6%, with 4% above 600. By branch, counted from the lowest at each wavevector, the first 6 carry 15, 14, 16, 5, 6 and 3%, and the other 72 together 40%.", "These are the 8 modes with the largest shares of the heat on this mesh of 189 wavevectors, each with its number of equivalent wavevectors, its frequency, speed and lifetime, and their joint share: branch 3 at q = (1/9, 0, 0), ×2, 24 cm⁻¹, 2.9 km/s, 5.0 ps, 3.0%; branch 1 at q = (0, 0, 1/7), ×2, 13 cm⁻¹, 1.6 km/s, 12 ps, 1.9%; branch 3 at q = (0, 0, 1/7), ×2, 22 cm⁻¹, 2.7 km/s, 3.9 ps, 1.9%; branch 3 at q = (1/9, 0, −1/7), ×2, 26 cm⁻¹, 2.5 km/s, 4.1 ps, 1.8%; branch 2 at q = (0, 0, 1/7), ×2, 17 cm⁻¹, 2.0 km/s, 6.0 ps, 1.7%; branch 1 at q = (1/9, 0, 0), ×2, 14 cm⁻¹, 1.8 km/s, 7.2 ps, 1.6%; branch 1 at q = (1/9, 0, −1/7), ×2, 13 cm⁻¹, 1.6 km/s, 8.6 ps, 1.5%; branch 2 at q = (1/9, 0, 0), ×2, 16 cm⁻¹, 1.9 km/s, 5.5 ps, 1.4%. The modes nearest Γ also stand for the longer waves that the mesh misses, so their shares, and those of the lowest frequencies, depend on the mesh. The four-phonon rates are sampled at random, so the lifetime and share of a mode that is scattered mostly that way can be far off.", "It would be 41% higher without four-phonon scattering, the same with one isotope of each element, and 1% lower by relaxation times, which treat every collision as resisting the flow. Tunnelling between modes gives 54% of it, or 0.35 W/(m K), which is left out of the shares of the heat above. Our own correction for the longest sound waves, which phono3py's mesh samples poorly, gives 5% of the conductivity. In grains of 100 nm, whose walls scatter every phonon, it is 0.63 W/(m K), or 98% as much. That includes 0.35 W/(m K) of tunnelling, which was calculated again with the walls' scattering added to the modes' widths. Of the heat in those grains, tunnelling aside, half is carried below 47 cm⁻¹ and nine tenths below 493, and the lowest three branches carry 44%. Tunnelling isn't calculated again for the mean values without four-phonon scattering and with one isotope of each element, but is held at 0.35 W/(m K).", "By the fitted force constants, the lowest optical mode at Γ is 36 cm⁻¹, moving the atoms mostly along a, with 45% of its kinetic energy on F, 38% on Br and 17% on Ge; and the lowest mode of the waves that double the cell, at q = (0, 1/2, 0), is 21 cm⁻¹, with 49% of its kinetic energy on F (12% on F3 and 12% on F4), 37% on Br and 15% on Ge. Under 40 cm⁻¹ the fit can be off by tens of cm⁻¹, and can hide a weak instability. A mode can be low because its atoms are heavy, so these shares needn't show which atom is held most loosely.", "At 300 K its phonons are strongly damped. Heat then also shifts their frequencies, which is left out, and can change the value by a third or more.", "A separate calculation of its harmonic spectrum, by frozen waves, found no imaginary mode at its own wavevectors."]}, "run_times": {"this_property": ["Drawing of randomly displaced supercells: 2 s on 4 vCPUs (AMD EPYC).", "r²SCAN+rVV10 single point, 74 runs: from 7 s (78 atoms, 2 k-points) to 28 s (130 atoms, 6 k-points) on 16 vCPUs (AMD EPYC), summing to 15 min.", "r²SCAN DFPT permittivity and Born charges with their ground state (26 atoms, 24 k-points, further k-points of its own for the field's response): 23 s on 16 vCPUs (AMD EPYC).", "phono3py and FourPhonon, phonon Boltzmann transport with three-phonon scattering and randomly sampled four-phonon processes, after a fit of force constants to given forces (26 atoms, 189 three-phonon q-points): 12 min on 16 vCPUs (AMD EPYC).", "Together these used 7.2 vCPU-hours."]}}